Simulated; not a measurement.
{"formula": "Sr2BiSbO6", "space_group": "C2/m", "property": "band gap under pressure", "method": {"name": "r²SCAN, from cells of slightly less and more volume with the shape and atoms relaxed, at 0 K", "program": "dft", "known_error": "In our tests of r²SCAN on nine mostly stiff crystals without moments, the gap's dE/d ln V was on average 1.0 eV from the measured one and its dE/dP 7 meV per GPa, though a soft crystal's error per GPa can be many times that."}, "notes": ["The slopes leave out spin–orbit coupling, which can change them.", "The remaining notes are on the crystal's structure and ground state.", "With spin–orbit coupling a gap in r²SCAN is usually too narrow, so it needn't be nearer the real one than the gap without."], "values": {"gap_slope_with_pressure_meV_per_GPa": 24.1, "gap_slope_with_log_volume_eV": -3.23, "least_direct_gap_slope_with_log_volume_eV": -3.89, "hydrostatic_bulk_modulus_GPa": 134}, "structure": {"cell": {"a": 10.149, "b": 5.91, "c": 5.977, "beta": 124.51}, "sites": [["Sr", "4i", 0.246, 0, 0.7297], ["Bi", "2a", 0, 0, 0], ["Sb", "2d", 0, 0.5, 0.5], ["O", "4i", 0.2732, 0, 0.173], ["O", "8j", 0.0576, 0.2641, 0.3309]], "relaxed_in": "r²SCAN", "starting_structure": "a calculated one from the Alexandria database"}, "ground_state": {"method": "r²SCAN", "program": "dft", "energy_above_hull_meV_per_atom": 18, "band_gap_eV": 2.57, "band_gap_with_spin_orbit_eV": 2.31, "magnetic_order": "none"}, "notes_on_the_results": {"notes": ["With 2% less and more volume (steps of 0.02 in ln V), and the shape and atoms relaxed, the pressure changes by +2.79 and −2.55 GPa, which is a bulk modulus of 134 GPa. Each 1% of volume changes a by 0.35%, b by 0.40% and c by 0.23%, and the angles too.", "The r²SCAN gap changes by +65 meV when squeezed and by −64 meV when stretched, so dE/d ln V is −3.23 eV and dE/dP is 24.1 meV per GPa.", "The least direct gap changes by +77 meV when squeezed and by −78 meV when stretched, so its dE/d ln V is −3.89 eV and its dE/dP is 29.1 meV per GPa.", "The remaining notes are on the crystal's structure and ground state.", "Another structure of this formula, one from Alexandria in space group P2_1/c, lies 13 meV per atom below the crystal.", "Without spin–orbit coupling, a wide gap in r²SCAN of an oxide of Bi is typically within about 10% of the measured edge of absorption."]}, "run_times": {"this_property": ["r²SCAN relaxation in a fixed cell, 7 runs (10 atoms, 294 k-points): from 10 s (2 steps) to 20 s (4 steps) on 16 vCPUs (AMD EPYC), summing to 1.7 min.", "r²SCAN single point with band energies, 3 runs (10 atoms, 4×4×4 k-mesh, bands at 74 k-points): 13 s each on 4 vCPUs (AMD EPYC), summing to 39 s.", "Together these used 30 vCPU-minutes."]}}